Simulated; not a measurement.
{"formula": "GdC2", "space_group": "I4/mmm", "property": "relaxed structure and ground state", "method": {"name": "revPBE+D3", "program": "dft", "in_general": "The crystal is relaxed with density functional theory in a plane-wave PAW code, using revPBE+D3, with spin. That is revPBE, a GGA functional, with the D3(BJ) correction for dispersion forces. DFT starts from a learned potential's guess (PET-MAD or PET-OMat) where that lies near the starting structure, and from the starting structure too where the guess goes far. A few collinear magnetic orders are tried wherever a moment survives, and the relaxation keeps the starting symmetry unless such an order lowers it. All this is at 0 K, for perfectly ordered crystals, without zero-point energy, spin–orbit coupling or a Hubbard U."}, "structure": {"cell": {"a": 3.682, "c": 6.222}, "sites": [["Gd", "2a", 0, 0, 0], ["C", "4e", 0, 0, 0.3955]], "relaxed_in": "revPBE+D3", "starting_structure": "a calculated one from the Materials Project", "before_relaxation": {"space_group": "I4/mmm", "cell": {"a": 3.723, "c": 6.265}, "sites": [["Gd", "2a", 0, 0, 0], ["C", "4e", 0, 0, 0.3968]]}}, "values": {"volume_Å3_per_atom": 14.06, "density_g_per_cm3": 7.14, "formation_energy_eV_per_atom": -0.223, "band_gap_eV": 0.0, "magnetic_order": "antiferromagnetic", "net_spin_moment_μB_per_formula_unit": 0.0, "largest_atomic_spin_moment_μB": 6.81}, "notes_on_the_results": {"notes": ["Relaxed GdC₂: space group I4/mmm, 3 atoms in the primitive cell, 14.06 Å³ per atom, 7.14 g/cm³", "Neighbours: Gd has 10 C (2 at 2.46 and 8 at 2.68 Å) and 4 Gd at 3.68 Å. C has 1 C at 1.30 Å and 5 Gd (1 at 2.46 and 4 at 2.68 Å).", "Formation energy: −0.223 eV per atom, from hcp Gd (space group P6_3/mmc, antiferromagnetic in revPBE+D3, unlike the real metal) and graphite (space group P6_3/mmc).", "Magnetism: antiferromagnetic, with no net moment. Spins are parallel out to 3.68 Å, and opposed in all of the Gd–Gd pairs at 4.06 Å and in none at 5.21 Å. The spins form alternating (001) layers, 3.1 Å apart. The moments within atomic spheres, whose radii are about 0.4 of each atom's shortest bond and so grow with it, are Gd ±6.81 μB.", "This is the lowest state found from seven collinear starts. On the structure relaxed from parallel spins, rougher runs with fewer k-points give the states these energies in meV per Gd, by the share of Gd–Gd pairs that are opposed: this order (none at 3.68 Å, all at 4.06 Å and none at 6.22 Å), −12.5; half at 3.68 Å, half at 4.06 Å and all at 6.22 Å, −8.8; half at 3.68 Å, half at 4.06 Å and none at 6.22 Å, −1.7; none at 3.68 Å, half at 4.06 Å and all at 6.22 Å, −0.8; parallel, 0; all at 3.68 Å, half at 4.06 Å and none at 6.22 Å, +4.0. With the full k-points, and relaxed only where that promised a gain, this state lies 14.7 meV per Gd below parallel spins. Relaxing this order promised next to no gain, so its structure is the one to which the parallel start relaxed. The list leaves out further states, from +5.5 up.", "Band gap (revPBE+D3): none, so it is a metal. The density of states at the Fermi level, averaged over about 0.1 eV, is 0.31 per eV per atom."]}, "run_times": {"this_calculation": ["revPBE+D3 single point, 11 runs (spin-polarised): from 3 s (3 atoms, 200 k-points) to 11 s (6 atoms, 2,744 k-points) on 4 vCPUs (AMD EPYC), summing to 62 s.", "revPBE+D3 relaxation (3 atoms, 800 k-points, spin-polarised, 6 steps): 6 s on 4 vCPUs (AMD EPYC).", "revPBE+D3 relaxation (3 atoms, 5,488 k-points, spin-polarised, 6 steps): 7 s on 16 vCPUs (AMD EPYC).", "revPBE+D3 single point with band energies (6 atoms, 2,744 k-points, bands at 242 k-points, spin-polarised): 8 s on 16 vCPUs (AMD EPYC).", "s-dftd3, D3 dispersion energies at several volumes (3 atoms): 1 s on 4 vCPUs (Intel Xeon).", "Together these used 8.6 vCPU-minutes."]}}